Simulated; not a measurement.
{"formula": "Bi3(TeO6)(BO3)", "space_group": "P6_3", "property": "relaxed structure and ground state", "method": {"name": "optB86b-vdW", "program": "VASP 6.6.1", "in_general": "The crystal is relaxed with density functional theory in VASP, a plane-wave PAW code, using optB86b-vdW, a nonlocal van der Waals functional, with spin. DFT starts from a learned potential's guess (PET-MAD or PET-OMat) where that lies near the starting structure, and from the starting structure too where the guess goes far. A few collinear magnetic orders are tried wherever a moment survives, and the relaxation keeps the starting symmetry unless such an order lowers it. All this is at 0 K, for perfectly ordered crystals, without zero-point energy, spin–orbit coupling or a Hubbard U. VASP gives the energies, forces and stresses, and our own optimiser moves the atoms and the cell, with the stress corrected for the finite cutoff.", "caveats": ["Spin–orbit coupling, which is left out, may narrow this gap. In our tests on 266 insulators with bismuth, pooled over methods from PBE and r²SCAN to hybrids and G₀W₀, it took 0.45 eV off the gap in the median, and up to 1.7."]}, "values": {"volume_Å3_per_atom": 14.03, "density_g_per_cm3": 7.69, "formation_energy_eV_per_atom": -1.571, "band_gap_eV": 2.67, "least_direct_gap_eV": 2.87, "magnetic_order": "none"}, "structure": {"cell": {"a": 8.837, "c": 5.81}, "sites": [["Bi", "6c", 0.0536, 0.3478, 0], ["B", "2a", 0, 0, 0.1864], ["Te", "2b", "1/3", "2/3", 0.5319], ["O", "6c", 0.0746, 0.1798, 0.679], ["O", "6c", 0.1247, 0.5869, 0.7274], ["O", "6c", 0.2135, 0.7537, 0.3393]], "relaxed_in": "optB86b-vdW", "starting_structure": "a measured one from the Crystallography Open Database", "before_relaxation": {"space_group": "P6_3", "cell": {"a": 8.751, "c": 5.898}, "sites": [["Bi", "6c", 0.0479, 0.3462, 0], ["B", "2a", 0, 0, 0.1819], ["Te", "2b", "1/3", "2/3", 0.5256], ["O", "6c", 0.0804, 0.1813, 0.6736], ["O", "6c", 0.126, 0.5853, 0.7111], ["O", "6c", 0.2135, 0.7536, 0.339]]}}, "measured": ["Measured at an unlisted temperature: a = 8.751 Å and c = 5.898 Å (Xia et al., Journal of the American Chemical Society, 2016; COD 4125285). The relaxed volume is 0.5% larger. In the measured cell, the relaxed fractional coordinates put every atom within 0.07 Å of its measured place."], "notes_on_the_results": {"notes": ["Relaxed Bi₃(TeO₆)(BO₃): space group P6_3, 28 atoms in the primitive cell, 14.03 Å³ per atom, 7.69 g/cm³", "Neighbours: Bi has 6 O at 2.27 to 2.47 Å. B has 3 O at 1.38 Å. Te has 6 O (3 at 1.94 and 3 at 1.97 Å) [TeO₆ octahedron, angles 83 to 98°]. O1 has 1 B at 1.38 Å and 2 Bi at 2.34 and 2.45 Å. O2 has 1 Te at 1.97 Å and 2 Bi at 2.34 and 2.46 Å. O3 has 1 Te at 1.94 Å and 2 Bi at 2.27 and 2.47 Å.", "Formation energy: −1.571 eV per atom, from rhombohedral Bi (space group R-3m), α-rhombohedral B (space group R-3m), trigonal Te (space group P3_121) and O₂ molecules.", "Magnetism: no moments survive from a start with parallel spins.", "Band gap (optB86b-vdW): 2.67 eV, indirect, from a point near k = (0, 0, 0.14) to a point near k = (0, 0, 0.4). At their nearest, the two edges' k-points lie 0.28 Å⁻¹ apart. The least direct gap is 2.87 eV, at a point near k = (0, 0, 0.29). Spin–orbit coupling, which is left out, may narrow this gap. In our tests on 266 insulators with bismuth, pooled over methods from PBE and r²SCAN to hybrids and G₀W₀, it took 0.45 eV off the gap in the median, and up to 1.7. Here k is in the reciprocal axes of the conventional cell."]}, "run_times": {"this_calculation": ["VASP, optB86b-vdW single point, 2 runs (28 atoms): 87 s (12 k-points, spin-polarised, light settings) and 1.9 min (80 k-points) on 32 vCPUs (AMD EPYC).", "The learned potential PET-OMat, finite-difference Hessian to precondition DFT's relaxation (28 atoms): 9 s on 4 vCPUs (Intel Xeon).", "VASP, optB86b-vdW relaxation (28 atoms, 12 k-points, 3 steps): 3.0 min on 32 vCPUs (Intel Xeon).", "VASP, optB86b-vdW single point with band energies (28 atoms, 36 k-points, bands at 72 k-points): 7.2 min on 32 vCPUs (AMD EPYC).", "Together these used 7.2 vCPU-hours."]}}